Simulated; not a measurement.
{"formula": "Li4Tm3YS8", "space_group": "R-3m", "property": "relaxed structure and formation energy", "method": {"name": "r²SCAN", "program": "our DFT code", "known_error": "On compounds of trivalent lanthanides with 4f in the core in our tests, it missed measured volumes by 1.5% and five formation enthalpies by 0.1 eV per atom on average. Its competing phases and elements may have used any of our builds. Put on one zero, their energies agreed within 0.13 meV per atom in nine of ten, but about one magnetic run in fifty ended in another state."}, "notes": ["A learned potential took the relaxation's first steps, and DFT finished it. No distortion of lower symmetry was looked for, except any that an order of spins or orbitals brings, so the crystal may be unstable against one.", "The hull is built from a list of measured and predicted phases of these elements, in the same method. Most of those were relaxed by a learned potential and then loosely by DFT, which in a few left the potential's cell as it was.", "A label such as Li1 counts that element's sites, in the structure's order.", "The formation energy is relative to bcc Li, hcp Tm (taken without spin, though weak 5d moments would lower that metal by about 25 meV per atom in r²SCAN with 4f frozen), hcp Y (ferromagnetic in r²SCAN, unlike the real metal; the moments lower that metal by about 40 meV per Y atom) and orthorhombic S₈.", "Our list of phases has no other structure of this formula, so none was compared.", "Tm is calculated as trivalent, with its 4f electrons held in the core, so their moment and levels are left out. Its PAW file is pslibrary's, regenerated with an added f projector that was set by agreement with VASP.", "Holding 4f in the core leaves false steps in formation energy from one lanthanide to the next. The energy above the hull mostly cancels these steps. A frozen 4f shell overstates the lanthanides' contraction. In our r²SCAN tests against measured cells, insulators' volumes were typically 2% too large with Pr or Nd and 1 to 2% too small with Dy to Tm, against 0.5% too large with Y, La or Lu. Tm's empty 4f level may really lie below the conduction band, and narrow the gap.", "The gap in r²SCAN is usually too narrow, unless a real 4f level lies inside it."], "caution": "Some of these results are doubtful; see the notes after them.", "structure": {"cell": {"a": 7.723, "c": 18.465}, "sites": [["Li", "3a", 0, 0, 0], ["Li", "9e", 0.5, 0, 0], ["Tm", "9d", 0.5, 0, 0.5], ["Y", "3b", 0, 0, 0.5], ["S", "6c", 0, 0, 0.2488], ["S", "18h", 0.1649, 0.8351, 0.084]], "relaxed_in": "r²SCAN", "before_relaxation": {"source": "a calculated one from the Alexandria database", "space_group": "R-3m", "cell": {"a": 7.746, "c": 18.497}, "sites": [["Li", "3a", 0, 0, 0], ["Li", "9e", 0.5, 0, 0], ["Tm", "9d", 0.5, 0, 0.5], ["Y", "3b", 0, 0, 0.5], ["S", "6c", 0, 0, 0.2491], ["S", "18h", 0.165, 0.835, 0.0837]]}}, "values": {"formation_energy_eV_per_atom": -2.136, "energy_above_hull_meV_per_atom": 1, "band_gap_eV": 2.42, "density_g_per_cm3": 4.6, "volume_Å3_per_atom": 19.87, "magnetic_order_without_4f_moments": "none", "dimensions_of_bonding": 3, "is_polar": false, "nearest_neighbours_Å": {"Tm–S": 2.69, "Li–S": 2.7, "Y–S": 2.72}, "neighbours": {"Li1": "6 S at 2.70 Å [LiS₆ octahedron]", "Li2": "6 S (2 at 2.72 and 4 at 2.73 Å) [LiS₆ octahedron]", "Tm": "6 S (4 at 2.69 and 2 at 2.70 Å) [TmS₆ octahedron]", "Y": "6 S at 2.72 Å [YS₆ octahedron]", "S1": "3 Tm at 2.70 Å and 3 Li at 2.72 Å", "S2": "2 Tm at 2.69 Å, 3 Li (1 at 2.70 and 2 at 2.73 Å) and 1 Y at 2.72 Å"}, "shortest_distances_of_other_pairs_Å": {"Li–Tm": 3.8, "Li–Y": 3.8, "Li–Li": 3.86, "Tm–Tm": 3.86, "Tm–Y": 3.86}, "lowest_mixture_of_other_formulas": [{"formula": "LiTmS2", "space_group": "R-3m", "share_of_atoms": 0.75, "formation_energy_eV_per_atom": -2.141, "structure_is_by_analogy": true}, {"formula": "LiYS2", "space_group": "R-3m", "share_of_atoms": 0.25, "formation_energy_eV_per_atom": -2.123, "structure_is_from": "the Materials Project"}], "energy_above_that_mixture_meV_per_atom": 1}, "notes_on_the_results": {"notes": ["Through its 6 S, Li1 shares edges with 6 Li and 6 Tm, and corners with 6 Y. Through its 6 S, Li2 shares edges with 6 Li, 4 Tm and 2 Y, and corners with 6 Tm. Through its 6 S, Tm shares edges with 6 Li, 4 Tm and 2 Y, and corners with 6 Li. Through its 6 S, Y shares edges with 6 Li and 6 Tm, and corners with 6 Li.", "No moments survive from a start with parallel spins.", "Whether the band gap is direct is left open, since the calculated cell is nearly 4 copies of a smaller one, whose bands it folds together."]}, "run_times": {"relaxation_and_ground_state": ["The learned potential PET-OMat, first guess at the structure, which DFT may not use (16 atoms): 12 s on 4 vCPUs (AMD EPYC).", "Our DFT code, r²SCAN single point, 2 runs (16 atoms): 13 s (3×3×3 k-mesh, spin-polarised) and 27 s (5×5×5 k-mesh) on 4 vCPUs (Intel Xeon).", "Our DFT code, r²SCAN relaxation (16 atoms, 3×3×3 k-mesh, 6 steps): 15 s on 4 vCPUs (Intel Xeon).", "Our DFT code, r²SCAN single point with band energies (16 atoms, 3×3×3 k-mesh, bands at 49 k-points): 8 s on 16 vCPUs (Intel Xeon).", "Our DFT code, r²SCAN single point with band energies (16 atoms, 3×3×3 k-mesh, bands at 15 k-points): 13 s on 4 vCPUs (Intel Xeon).", "Together these used 7.5 vCPU-minutes."]}}